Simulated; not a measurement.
{"formula": "MgZn(SO4)2", "space_group": "P2_1/c", "property": "orbital make-up of the electronic states", "method": {"name": "r²SCAN, with Löwdin's projections of the states", "program": "our DFT code", "known_error": "In our tests on 61 crystals, our DFT code and VASP agreed within 0.05 eV on a centre and 1 point on a share nine times in ten, but another choice of orbitals often changes a share by 10 to 60% of itself, and typically moves a centre by 0.1 eV, or by 0.3 for an early metal's d and 0.7 for a metal's p."}, "notes": ["Our DFT code projects the states on free atoms' orbitals, made orthogonal by Löwdin's method, and our own script averages over energy, so counts and shares are approximate.", "A shell's centre is the mean energy of the middle 80% of its filled states, over all its element's atoms, and its marks are the means around their 10% and 90% points. Its count includes its share of the bonds, so a formally empty shell has one too.", "What a shell has below the lowest energy that is counted, as in the 2s bands of N, O and F, is left out, so its count can be short.", "In our tests against measurement (in arXiv:1505.05245 and arXiv:2007.11150), r²SCAN put the d states of Zn and Cd 1.6 to 3.2 eV too high.", "Energies are from the valence-band top, and states are counted down to −12 eV, or −17 for Zn 3d. A shell may have gaps between its marks, so its centre is a mean and needn't be a level. Weight in a distant band can pull a mark far out, and the centre too.", "The shares of the highest filled and the lowest empty state are means over any states that are degenerate with them. Those within 0.3 eV can differ, since a flatter band nearby can outweigh that state.", "The remaining notes are on the crystal's structure and ground state.", "The gap in r²SCAN is typically 20 to 30% too narrow, by our tests."], "caution": "Some of these results are doubtful; see the notes after them.", "structure": {"cell": {"a": 4.77, "b": 8.606, "c": 8.081, "beta": 124.26}, "sites": [["Mg", "2a", 0, 0, 0], ["Zn", "2d", 0.5, 0, 0.5], ["S", "4e", 0.2817, 0.1784, 0.7535], ["O", "4e", -0.0063, 0.1248, 0.7611], ["O", "4e", 0.2334, 0.1218, 0.5674], ["O", "4e", 0.2898, 0.1473, 0.2461], ["O", "4e", 0.399, 0.6276, 0.5671]], "relaxed_in": "r²SCAN", "starting_structure": "a guess, made by putting other elements into another crystal's structure, and relaxing or resizing it with learned potentials"}, "values": {"filled_shells": {"Zn 3d": {"electrons_per_atom": 10.0, "centre_eV": -4.08, "lower_mark_eV": -5.2, "upper_mark_eV": -2.3}, "S 3p": {"electrons_per_atom": 1.2, "centre_eV": -6.25, "lower_mark_eV": -7.3, "upper_mark_eV": -3.2}, "O 2p": {"electrons_per_atom": 5.0, "centre_eV": -3.01, "lower_mark_eV": -7.2, "upper_mark_eV": -0.4}}, "shares_within_0.3_eV_of_the_valence_band_top_percent": {"O 2p": 92, "Zn 3d": 6, "the rest": 1}, "shares_within_0.3_eV_of_the_conduction_band_bottom_percent": {"O 2p": 6, "S 3p": 3, "the rest": 91}, "shares_of_the_highest_filled_state_percent": {"O 2p": 96, "Zn 3d": 3, "the rest": 1}, "shares_of_the_lowest_empty_state_percent": {"O 2p": 4, "S 3p": 2, "the rest": 93}}, "ground_state": {"method": "r²SCAN", "program": "our DFT code", "energy_above_hull_meV_per_atom": 2, "magnetic_order": "none"}, "notes_on_the_results": {"notes": ["The rest of the states lies in shells that aren't named, such as most elements' outer s, or in no orbital, as between the atoms. At the conduction-band bottom it is so large that the named shells are a poor description. Most metals' empty p shells aren't projected on, so their neighbours' counts and shares take in part of that weight."]}, "run_times": {"this_property": ["Our DFT code, r²SCAN single point with density of states (24 atoms, 72 k-points, 756-point k-mesh for the density of states): 34 s on 16 vCPUs (AMD EPYC)."]}}